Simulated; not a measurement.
{"formula": "Pd4Pt2In", "space_group": "C2/m", "property": "electric field gradients and quadrupole couplings", "method": {"name": "r²SCAN", "program": "our DFT code", "known_error": "These runs use's own PAW data, which differ from the ground state's."}, "notes": ["The gradients are for atoms at rest. Vzz is the tensor's principal value of largest size. A coupling is the size of eQVzz/h, for the isotope's tabulated quadrupole moment Q (Stone, IAEA, INDC(NDS)-0833, 2021). A site's number counts its element's sites in the structure's order.", "Spin–orbit coupling is left out, which can move the gradients at and beside Pt and In. In our tests it moved some heavy elements' by next to nothing, and Bi's in Bi₂Se₃ by over half.", "We haven't compared a gradient at Pt with measurement, so the known error doesn't cover it."], "caution": "Some of these results are doubtful; see the notes after them.", "structure": {"cell": {"a": 8.728, "b": 3.96, "c": 6.382, "beta": 99.07}, "sites": [["Pd", "4i", 0.287, 0, 0.8558], ["Pd", "4i", 0.4286, 0, 0.2897], ["Pt", "4i", 0.1438, 0, 0.4319], ["In", "2a", 0, 0, 0]], "relaxed_in": "r²SCAN", "starting_structure": "a calculated one from the Alexandria database"}, "values": {"sites": {"Pd1": {"Vzz_1e21_V_per_m2": 2.37, "asymmetry": 0.77, "isotope": "105Pd", "quadrupole_coupling_size_MHz": 37.8, "highest_NQR_line_MHz": 10.4}, "Pd2": {"Vzz_1e21_V_per_m2": -2.12, "asymmetry": 0.13, "isotope": "105Pd", "quadrupole_coupling_size_MHz": 33.9, "highest_NQR_line_MHz": 10.1}, "Pt": {"Vzz_1e21_V_per_m2": 3.43, "asymmetry": 0.94, "Vzz_axis": "at 46° to its shortest bond (to Pt)"}, "In": {"Vzz_1e21_V_per_m2": -1.43, "asymmetry": 0.24, "isotope": "115In", "quadrupole_coupling_size_MHz": 26.6, "highest_NQR_line_MHz": 4.42}}}, "ground_state": {"method": "r²SCAN", "program": "our DFT code", "energy_above_hull_meV_per_atom": 0, "magnetic_order": "none"}, "notes_on_the_results": {"notes": ["By Löwdin's projections in our DFT code, Pt's d orbitals hold 9.00 electrons, and dxy + dx²−y² − (dxz + dyz)/2 − dz² is +0.07, with z along the axis of Vzz. These counts move charge from anions to cations, so they compare only between sites with like neighbours, and to about 0.03 electron. A positive imbalance makes Vzz more positive, but uneven p orbitals, which aren't counted, often outweigh it.", "The gradient at Pd1, Pd2 and Pt is what is left of large parts that cancel. In our repeats of gradients over 0.3 × 10²¹ V/m² that passed our other checks, our DFT code's and VASP's sizes differed by over a quarter at 3 of 36 sites of Pd.", "At Pd1, Pd2 and In, a coarser mesh of k-points may change the gradient by up to a quarter, or by 0.04 × 10²¹ V/m² where it is small.", "Where the asymmetry is near 1, Vzz's sign and axis say little."]}, "run_times": {"this_property": ["Our DFT code, r²SCAN single point with electric field gradients (7 atoms, 3,750 k-points): 41 s on 16 vCPUs (Intel Xeon).", "Our DFT code, r²SCAN single point with electric field gradients on a coarser k-mesh as a check (7 atoms, 1,728 k-points): 72 s on 4 vCPUs (Intel Xeon).", "Our DFT code, r²SCAN single point (7 atoms, 784 k-points): 48 s on 4 vCPUs (AMD EPYC).", "Together these used 19 vCPU-minutes."]}}